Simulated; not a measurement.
{"formula": "Ag2Zn3F8", "space_group": "C2/m", "property": "elastic stiffness", "method": {"name": "r²SCAN, from the stresses under strains of about 1% with the atoms relaxed, at 0 K", "program": "dft", "known_error": "In our tests of r²SCAN on semiconductors and insulators without moments, the bulk modulus was typically 6% from the measured one (167 crystals), and the shear modulus 4%, mostly too high (57)."}, "notes": ["The constants are the independent ones, in Voigt's notation, with x along a and y in the plane of a and b.", "The first three moduli are a polycrystal's, as Hill's means of Reuss's and Voigt's bounds, and they give the sound speeds and the Debye temperature. The hydrostatic bulk modulus is a single crystal's, in the limit of zero pressure. The minimum conductivity is Cahill's estimate of what vibrations alone would carry in the same solid fully disordered, at high temperature, and isn't the crystal's.", "An elastically stable crystal can still have unstable vibrations.", "The remaining notes are on the crystal's structure and ground state.", "r²SCAN puts Cu's and Ag's filled d levels too high, so such a compound's gap is typically 1 to 2 eV too narrow, and can close."], "caution": "Some of these results are doubtful; see the notes after them.", "values": {"bulk_modulus_GPa": 64.8, "shear_modulus_GPa": 8.1, "young_modulus_GPa": 23.3, "poisson_ratio": 0.44, "elastically_stable": true, "elastic_constants_GPa": {"C11": 72.7, "C12": 48.8, "C13": 55.9, "C22": 97.7, "C23": 59.9, "C33": 103, "C44": 14.7, "C55": 6.1, "C66": 2.5, "C15": -3.3, "C25": -1.7, "C35": -1.9, "C46": -4.2}, "density_g_per_cm3": 5.2, "hydrostatic_bulk_modulus_GPa": 62.6, "bulk_modulus_bounds_GPa": [62.6, 66.9], "shear_modulus_bounds_GPa": [4.3, 11.9], "universal_anisotropy_index": 9.0, "bulk_over_shear_modulus": 8.01, "young_moduli_along_x_y_z_GPa": [37.4, 56.6, 52.2], "linear_compressibilities_along_x_y_z_per_TPa": [9.53, 4.25, 2.19], "longitudinal_sound_speed_km_per_s": 3.81, "transverse_sound_speed_km_per_s": 1.25, "mean_sound_speed_km_per_s": 1.42, "debye_temperature_K": 176, "minimum_lattice_thermal_conductivity_W_per_m_K": 0.61}, "structure": {"cell": {"a": 10.942, "b": 6.244, "c": 5.277, "beta": 92.03}, "sites": [["Ag", "4i", 0.2786, 0, 0.9839], ["Zn", "2a", 0, 0, 0], ["Zn", "4h", 0, 0.2585, 0.5], ["F", "4i", 0.0974, 0, 0.6749], ["F", "4i", 0.3969, 0, 0.3633], ["F", "8j", 0.0988, 0.223, 0.1886]], "relaxed_in": "r²SCAN", "starting_structure": "a calculated one from the Alexandria database"}, "ground_state": {"method": "r²SCAN", "program": "dft", "energy_above_hull_meV_per_atom": 57, "magnetic_order": "none"}, "notes_on_the_results": {"notes": ["The crystal is so anisotropic that its polycrystal's shear modulus, and what follows from that, is only a rough guide. The stiffness against a strain in the proportions ε₄ = 0.3, ε₆ = 1 is so near zero that a small error could make the crystal unstable.", "With so soft a strain, the shear modulus, and all that follows from that, is rough."]}, "run_times": {"this_property": ["r²SCAN relaxation in a fixed cell for the elastic constants, 9 runs (13 atoms, 96 k-points): from 11 s (2 steps) to 72 s (5 steps) on 4 vCPUs, summing to 4.3 min."]}}